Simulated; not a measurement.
{"formula": "GaTe", "space_group": "C2/m", "property": "band gap", "method": {"name": "HSE06, without phonons or spin–orbit coupling, but for the values that name the coupling", "program": "dft", "known_error": "In our tests on 27 semiconductors to which it gave under 1 eV, HSE06 missed the measured gap by 0.2 eV on average."}, "notes": ["HSE06's band edges were sought on its k-mesh, at points where the ground state's bands lie at or near their edges, and where its own levels pointed to a narrower gap. So a place that symmetry doesn't fix is usually taken from those bands, and is only rough.", "The change that spin–orbit coupling makes to the gap is from HSE06 made self-consistent with it.", "Coordinates of k are in the reciprocal axes of the conventional cell.", "The remaining notes are on the crystal's structure and ground state.", "A crystal with this formula and space group has been made, but this one began from another, predicted structure, and needn't have the same arrangement of atoms."], "values": {"band_gap_eV": 0.98, "gap_type": "indirect", "valence_top_at": "zone-boundary point k = (1, 0, −0.5)", "conduction_bottom_at": "zone-boundary point k = (0, 0, 0.5)", "least_direct_gap_eV": 1.48, "least_direct_gap_at": "near k = (0.7, 0, −0.17)", "band_gap_with_spin_orbit_eV": 0.93, "least_direct_gap_with_spin_orbit_eV": 1.39}, "measured": ["Measured on GaTe (monoclinic, C2/m): band gap 1.8 eV (direct).", "Measured on GaTe (monoclinic layered, C2/m): band gap 1.66 eV (photoluminescence).", "Measured on GaTe (phase not stated): band gap 1.65 eV (direct).", "Measured on GaTe (P63/mmc): smallest direct gap 1.45 eV (film, optical transmission)."], "structure": {"cell": {"a": 10.175, "b": 4.069, "c": 6.975, "beta": 114.9}, "sites": [["Ga", "4i", 0.129, 0, 0.047], ["Te", "4i", 0.2108, 0, 0.7238]], "relaxed_in": "r²SCAN+rVV10", "starting_structure": "a calculated one from the Alexandria database"}, "ground_state": {"method": "r²SCAN+rVV10", "program": "dft", "energy_above_hull_meV_per_atom": 89, "band_gap_eV": 0.62, "band_gap_with_spin_orbit_eV": 0.58, "magnetic_order": "none"}, "notes_on_the_results": {"notes": ["The remaining notes are on the crystal's structure and ground state.", "The crystal lies 89 meV per atom above another structure of this formula, a measured one (COD 2107252) in space group C2/m too but with its atoms arranged differently."]}, "run_times": {"this_property": ["HSE06 single point with band energies, 2 runs (4 atoms): 8 s (30 k-points, bands at 3 k-points) and 16 s (108 k-points, bands at 6 k-points) on 16 vCPUs (AMD EPYC).", "HSE06+SOC single point with band energies (4 atoms, 30 k-points, bands at 3 k-points): 25 s on 16 vCPUs (AMD EPYC).", "Together these used 13 vCPU-minutes."]}}